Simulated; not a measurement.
{"formula": "CuAl", "space_group": "C2/m", "property": "Raman spectrum", "method": {"name": "harmonic modes at Γ, from force constants by perturbation theory in r²SCAN", "program": "The DFT code, with our own scripts for the modes and their symmetries", "known_error": "In our tests on 8 metals, half of 23 measured Raman lines were met within 2.1%, but three were 13 to 15% off."}, "notes": ["The lines' areas aren't calculated.", "The k-points can move a metal's low modes far: in our tests a denser mesh raised one by half in one metal, and made a large imaginary one real in another."], "caution": "Some of these results are doubtful; see the notes after them.", "structure": {"cell": {"a": 11.989, "b": 4.064, "c": 6.859, "beta": 124.98}, "sites": [["Cu", "2a", 0, 0, 0], ["Cu", "4i", 0.1088, 0, 0.4455], ["Cu", "4i", 0.2579, 0, 0.2753], ["Al", "2d", 0, 0.5, 0.5], ["Al", "4i", 0.1557, 0, 0.8499], ["Al", "4i", 0.3773, 0, 0.7591]], "relaxed_in": "r²SCAN", "starting_structure": "a measured one from the Crystallography Open Database"}, "values": {"lines_allowed_by_symmetry": 12, "strongest_line_cm-1": null, "strongest_line_percent_of_area": null, "strongest_line_efficiency_1e-9_per_cm_per_sr": null, "total_efficiency_1e-9_per_cm_per_sr": null, "lines": [{"frequency_cm-1": 110, "symmetry": "Ag", "kinetic_energy_and_motion": "Cu 93%"}, {"frequency_cm-1": 137, "symmetry": "Bg", "kinetic_energy_and_motion": "Cu 95%"}, {"frequency_cm-1": 152, "symmetry": "Ag", "kinetic_energy_and_motion": "Cu 82%, Al 18%"}, {"frequency_cm-1": 157, "symmetry": "Bg", "kinetic_energy_and_motion": "Cu 88%"}, {"frequency_cm-1": 171, "symmetry": "Ag", "kinetic_energy_and_motion": "Cu 92%"}, {"frequency_cm-1": 190, "symmetry": "Ag", "kinetic_energy_and_motion": "Cu 59%, Al 41%"}, {"frequency_cm-1": 231, "symmetry": "Ag", "kinetic_energy_and_motion": "Al 62%, Cu 38%"}, {"frequency_cm-1": 237, "symmetry": "Bg", "kinetic_energy_and_motion": "Al 94%"}, {"frequency_cm-1": 253, "symmetry": "Ag", "kinetic_energy_and_motion": "Al 83%, Cu 17%"}, {"frequency_cm-1": 271, "symmetry": "Ag", "kinetic_energy_and_motion": "Al 91%"}, {"frequency_cm-1": 344, "symmetry": "Bg", "kinetic_energy_and_motion": "Al 89%"}, {"frequency_cm-1": 350, "symmetry": "Ag", "kinetic_energy_and_motion": "Al 91%"}], "optical_modes_by_where_symmetry_allows_them": {"Raman": "8Ag + 4Bg", "infrared": "5Au + 10Bu"}}, "ground_state": {"method": "r²SCAN", "program": "dft", "energy_above_hull_meV_per_atom": 0, "magnetic_order": "none"}, "notes_on_the_results": {"notes": ["In r²SCAN the crystal has no gap, so any laser would be in resonance.", "A separate calculation of its harmonic spectrum, by frozen waves, found no imaginary mode at its own wavevectors."]}, "run_times": {"this_property": ["r²SCAN DFPT Γ-point phonons with their ground state (10 atoms, 672 k-points): 25 min on 16 vCPUs (AMD EPYC)."]}}